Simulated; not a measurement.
{"formula": "Tl3SbS3", "space_group": "R3m", "property": "point defect", "of": {"defect": "Sb vacancy"}, "method": {"name": "HSE06 supercell at one k-point, with the atoms held where r²SCAN+rVV10 left them after a search in PBEsol, and corrected for its size", "program": "VASP 6.6.1, with our DFT code for the band gap and the permittivities, and pydefect 0.10.1 for the correction"}, "notes": ["The remaining notes are on the crystal's structure and ground state.", "The gap in r²SCAN+rVV10 is typically 20 to 30% too narrow, by our tests.", "With spin–orbit coupling a gap in r²SCAN+rVV10 is usually too narrow, so it needn't be nearer the real one than the gap without."], "caution": "Some of these results are doubtful; see the notes after them.", "values": {"host_band_gap_eV": 1.93, "stable_charges": null, "transition_levels": [{"charges": "+2/+1", "above_valence_band_eV": 0.24, "below_conduction_band_eV": 1.69}, {"charges": "+1/-1", "above_valence_band_eV": null, "below_conduction_band_eV": null}, {"charges": "-1/-3", "above_valence_band_eV": 1.32, "below_conduction_band_eV": 0.61}]}, "structure": {"cell": {"a": 9.525, "c": 7.39}, "sites": [["Tl", "9b", 0.128, 0.872, 0], ["Sb", "3a", 0, 0, 0.5694], ["S", "9b", 0.13, 0.87, 0.411]], "relaxed_in": "r²SCAN+rVV10", "starting_structure": "a calculated one from the Materials Project"}, "ground_state": {"method": "r²SCAN+rVV10", "program": "our DFT code", "energy_above_hull_meV_per_atom": 0, "magnetic_order": "none"}, "notes_on_the_results": {"notes": ["Charges from +3 to −3 were calculated, in a supercell of 56 atoms whose images lie 12.1 Å apart. There, at one mean-value k-point, away from Γ, VASP relaxed a range of defect structures with PBEsol, and then, with r²SCAN+rVV10, the best at each charge that the defect held. A relaxation stops, often at its first step in the second functional, once it is predicted to gain under 4 meV more in the first or 8 meV in the second, and that gain is counted. One that runs out of steps may have up to 50 meV left. The size correction (after Kumagai and Oba) uses a static permittivity of 18 to 24 by axis.", "VASP then ran HSE06 on eight of the defect's structures and on the perfect cell, with the atoms held. Those are the states that were stable in r²SCAN or might become so, and the hybrid hasn't tested any other charge. The valence-band top is the perfect cell's highest level, moved by r²SCAN's step from its k-point to the true top, and the gap of 1.9 eV is HSE06's by our DFT code. These values leave out spin–orbit coupling, which narrows the ground state's gap by 0.32 eV.", "A hybrid can put a charge's structures and spins in another order than r²SCAN+rVV10 does, and tends to favour bonds between anions. So any other one that r²SCAN+rVV10 had relaxed was to be repeated too, if by r²SCAN+rVV10's differences of energy it would come within 0.2 eV of being stable in HSE06, within 0.5 eV at a charge that HSE06 hadn't yet run, or within 0.8 eV where it has more such bonds than r²SCAN+rVV10's choice. That added two runs, at a charge of −1 and −2, but none of them changes the stable states. One further state at a charge of 0 was left out, since r²SCAN+rVV10 holds its carriers only loosely. It may be stable all the same.", "As the Fermi level rises through the gap, the defect's charge seems to go from +2 to +1, then −1, then −3. (+2/+1) lies 0.24 eV above the valence-band top and 1.69 eV below the conduction-band bottom. (+1/−1) isn't settled: at a charge of 0, its electron might trap itself in so polar a crystal, and no distortion that would trap it was calculated. Whatever that state's energy, the charges +1 and −1 cross 1.09 eV above the valence-band top and 0.84 eV below the conduction-band bottom, so the donor level is at least that deep. The charge of −1 may not be stable at all, since the state at a charge of 0 may lie lower. (−1/−3) lies 1.32 eV above the valence-band top and 0.61 eV below the conduction-band bottom. It takes more than one electron at once, but a charge between may be stable, so a negative U isn't shown.", "At a charge of −3, one Tl atom nearby moves 3.8 Å, into the empty site, and then has 4 S at 2.83 to 3.38 Å. At a charge of −1, one S atom nearby moves 1.1 Å, and then has 1 S at 2.08 Å, while 2 other S atoms move 0.7 to 1.1 Å, and 4 atoms have between them formed 1 S–S bond of 2.08 Å and 1 S–Sb bond of 2.78 Å. At a charge of +1, one S atom nearby moves 2.0 Å, into the empty site, and then has 2 S at 2.08 Å. At a charge of +2, with one unpaired electron and 82% of the atoms' spin on three S, one S atom nearby moves 2.1 Å, into the empty site, and then has 2 S at 2.01 Å.", "At a charge of +3 and +1 at least one starting structure didn't settle, or rearranged the whole cell, and is left out. At the higher charges, the vacancy's holes can bond the anions around it in many ways. So further starting structures brought those anions together, or moved one towards the empty site. The most promising new structures, if any, were also relaxed in r²SCAN+rVV10, and count where it finds them clearly lower. A still lower one isn't ruled out. That near the valence-band top, and at so high a charge, (+2/+1) may not lie in the gap at all, given the error of the correction for the cell's size. Its structures include those of a second search, for the crystal's doping limits, which chooses its own starting structures and charges. It found a new best structure at one charge or more. Each of those new best structures, as PBEsol had it, was also relaxed at the charges beside its own, which gave a new or lower structure at charges of −2 and −3. Such a structure was kept in place of the first search's only if r²SCAN+rVV10 put it over 0.05 eV lower, both with and without the size correction and the band edges' moves. Where the hybrid ran a charge at which such a structure had replaced one of nearly the same energy, it ran both, and took the lower by its own energies.", "At a charge of −3 it has in effect become Tl on Sb's site beside a vacancy of Tl. No barrier to that change was calculated, so a plain vacancy may persist, with other levels. Only the nearest neighbours are listed, so longer bonds may be left out.", "Separate calculations, on this crystal or similar ones, suggest that, at a charge of −2 or −3, the vacancy may have a lower structure than this search found. So the values that this is estimated to change most aren't given, and others may be off by some tenths of an eV. The other values and notes are for the structures that were found, which may persist behind a barrier that wasn't calculated."], "on_the_method": {"known_error": "This sort of defect wasn't checked systematically, but donors' levels deeper than 0.1 eV were 0.3 eV from measured ones on average, and anion vacancies' 0.5 eV."}}, "run_times": {"this_property": ["Our DFT code, r²SCAN single point, 2 runs (7 atoms): 7 s (54 k-points) and 9 s (6×6×6 k-mesh) on 4 vCPUs (AMD EPYC).", "Our DFT code, r²SCAN single point with band energies, 3 runs (7 atoms, 54 k-points): from 7 s (bands at 12 k-points) to 13 s (bands at 62 k-points) on 4 vCPUs (AMD EPYC), summing to 32 s.", "Our DFT code, HSE06 single point with band energies (7 atoms, 54 k-points, bands at 2 k-points): 30 s on 16 vCPUs (AMD EPYC).", "Our DFT code, r²SCAN single point with band energies (7 atoms, 100 k-points, bands at 4 k-points): 7 s on 4 vCPUs (AMD EPYC).", "Our DFT code, r²SCAN DFPT Γ-point phonons, permittivity and Born charges with their ground state (7 atoms, 100 k-points, further k-points of its own for the field's response): 26 s on 16 vCPUs (AMD EPYC).", "pydefect, finite-size charge corrections, 80 runs: 2 to 9 s each on 4 vCPUs, summing to 3.6 min.", "A calculation may also rest on runs that weren't added for it.", "Its runs, timed or not, include those on the perfect crystal, and the semilocal search for the defect's structures."]}}